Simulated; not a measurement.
{"formula": "CsNa2TcO4", "space_group": "I-42m", "property": "magnetic ground state among collinear orders", "method": {"name": "r²SCAN", "program": "dft", "known_error": "On insulators without a U in our tests, it told rightly whether a magnet has a net moment or is an antiferromagnet in 124 of 135, missed measured ordered moments by 0.4 μB on average, and gave an order to 9 of 22 that really have none. Its competing phases and elements may have used any of our builds. Put on one zero, their energies agreed within 0.13 meV per atom in nine of ten, but about one magnetic run in fifty ended in another state."}, "notes": ["The moments are spins alone, and a site's is that within a sphere whose radius is about 0.4 of its atom's shortest bond. That holds only a third to three quarters of a 4d or 5d ion's spin."], "caution": "Some of these results are doubtful; see the notes after them.", "values": {"magnetic_order": "antiferromagnetic", "kind_of_order_is_decided_in_this_method": true, "net_moment_μB_per_formula_unit": 0.0, "site_moments_μB": {"Tc": [0.92, -0.92], "O": [0.11, -0.11]}, "list_of_orders": [{"order": "the ground state's order (spins opposed in all of the Tc–Tc pairs at 5.78 Å and none at 5.99 Å)", "energy_meV_per_magnetic_atom": -2.5}, {"order": "spins opposed in half of the Tc–Tc pairs at 5.78 Å and all at 5.99 Å", "energy_meV_per_magnetic_atom": -2.3}, {"order": "spins opposed in half of the Tc–Tc pairs at 5.78 Å and half at 5.99 Å", "energy_meV_per_magnetic_atom": -2.0}, {"order": "parallel spins", "energy_meV_per_magnetic_atom": 0}]}, "structure": {"cell": {"a": 5.99, "c": 7.866}, "sites": [["Cs", "2a", 0, 0, 0], ["Na", "4d", 0, 0.5, 0.25], ["Tc", "2b", 0, 0, 0.5], ["O", "8i", 0.1752, 0.1752, 0.3628]], "relaxed_in": "r²SCAN", "starting_structure": "a calculated one from the Alexandria database"}, "ground_state": {"method": "r²SCAN", "program": "dft", "energy_above_hull_meV_per_atom": 50}, "notes_on_the_results": {"notes": ["By their coarse meshes of k-points, the list's energies can be several meV off.", "Spins are opposed in all of the Tc–Tc pairs at 5.78 Å and in none at 5.99 Å. The spins form alternating (001) layers, 3.9 Å apart.", "This is the lowest state found from five collinear starts. The list's distances and energies, per Tc, are from rougher runs with fewer k-points, on the structure relaxed from parallel spins. With the full k-points, and relaxed only where that promised a gain, this state lies 2.5 meV per Tc below parallel spins. Relaxing this order promised next to no gain, so its structure is the one to which the parallel start relaxed. The list leaves out the state without moments, which lies at +839.", "Without a U, the gap in r²SCAN of a compound with moments on an open d shell can be several times too narrow."]}}